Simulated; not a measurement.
{"formula": "LaAuZn2", "space_group": "Cmcm", "property": "electric field gradients and quadrupole couplings", "method": {"name": "r²SCAN", "program": "dft", "known_error": "These runs use's own PAW data, which differ from the ground state's."}, "notes": ["The gradients are for atoms at rest. Vzz is the tensor's principal value of largest size. A coupling is the size of eQVzz/h, for the isotope's tabulated quadrupole moment Q (Stone, IAEA, INDC(NDS)-0833, 2021).", "Spin–orbit coupling is left out, which can move the gradients at and beside Au. In our tests it moved some heavy elements' by next to nothing, and Bi's in Bi₂Se₃ by over half."], "caution": "Some of these results are doubtful; see the notes after them.", "values": {"sites": {"La": {"Vzz_1e21_V_per_m2": 8.01, "asymmetry": 0.41, "isotope": "139La", "quadrupole_coupling_size_MHz": 39.9, "highest_NQR_line_MHz": 8.4}, "Au": {"Vzz_1e21_V_per_m2": 25.3, "asymmetry": 0.38, "Vzz_axis": "along b (towards a neighbouring La)", "isotope": "197Au", "quadrupole_coupling_size_MHz": 334, "highest_NQR_line_MHz": 171}, "Zn": {"Vzz_1e21_V_per_m2": -2.72, "asymmetry": 0.36, "isotope": "67Zn", "quadrupole_coupling_size_MHz": 8.04, "highest_NQR_line_MHz": 2.35}}}, "structure": {"cell": {"a": 4.679, "b": 10.236, "c": 6.861}, "sites": [["La", "4c", 0, 0.0947, 0.25], ["Au", "4c", 0, 0.797, 0.25], ["Zn", "8f", 0, 0.3785, 0.0638]], "relaxed_in": "r²SCAN", "starting_structure": "a calculated one from the Alexandria database"}, "ground_state": {"method": "r²SCAN", "program": "dft", "energy_above_hull_meV_per_atom": 19, "magnetic_order": "none"}, "notes_on_the_results": {"notes": ["By Löwdin's projections in the DFT code, Au's d orbitals hold 9.64 electrons, and dxy + dx²−y² − (dxz + dyz)/2 − dz² is +0.03, with z along the axis of Vzz. These counts move charge from anions to cations, so they compare only between sites with like neighbours, and to about 0.03 electron. A positive imbalance makes Vzz more positive, but uneven p orbitals, which aren't counted, often outweigh it.", "The gradient at Au is less sure than the known error says. Those of linear gold(I) were 11 to 38% too small, and those of square-planar gold(III) up to 1.9 mm/s off, most of all where the measured one is near zero.", "At La and Zn, a coarser mesh of k-points may change the gradient by up to a quarter, or by 0.04 × 10²¹ V/m² where it is small."]}, "run_times": {"this_property": ["r²SCAN single point with electric field gradients (8 atoms, 2,304 k-points): 2.4 min on 4 vCPUs (Intel Xeon).", "r²SCAN single point with electric field gradients on a coarser k-mesh as a check (8 atoms, 1,120 k-points): 52 s on 4 vCPUs (Intel Xeon).", "r²SCAN single point (8 atoms, 576 k-points): 32 s on 4 vCPUs (AMD EPYC).", "Together these used 15 vCPU-minutes."]}}